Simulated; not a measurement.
{"formula": "Ra2PoBr2", "space_group": "P-3m1", "property": "refractive index and optical absorption", "method": {"name": "r²SCAN+rVV10 by independent particles, moved to HSE06's gap, without excitons, local fields, phonons or spin–orbit coupling", "program": "dft", "known_error": "In our tests on 54 crystals with direct gaps over 1.2 eV, it missed the refractive index measured below the gap by 3% on average, while Abbe numbers were about a quarter too high, and absorption near the edge was often only half the measured."}, "notes": ["If p, d or f levels of Po form a band edge, spin–orbit coupling mixes them, which can shrink the spread between polarisations.", "The onsets share the error of HSE06's gap. We have no test against measurement on compounds of Po or At, and in our tests on 56 of Tl, Pb or Bi, HSE06 without spin–orbit coupling missed the measured gap by 0.5 eV on average, and was usually too wide.", "The remaining notes are on the crystal's structure and ground state.", "Nearly all the compounds of Po and Ra from which the hull is built are copies of like elements' compounds, so a missing competing phase is likelier than usual.", "Without spin–orbit coupling, the gap in r²SCAN+rVV10 of a compound of Pb, Bi or Po can be far wider than the real one, as it is in PbTe and Bi₂Te₃.", "With spin–orbit coupling a gap in r²SCAN+rVV10 is usually too narrow, so it needn't be nearer the real one than the gap without."], "caution": "Some of these results are doubtful; see the notes after them.", "structure": {"cell": {"a": 5.375, "c": 8.774}, "sites": [["Ra", "2d", "1/3", "2/3", 0.2331], ["Po", "1a", 0, 0, 0], ["Br", "2d", "1/3", "2/3", 0.6262]], "relaxed_in": "r²SCAN+rVV10", "starting_structure": "a guess, made by putting other elements into another crystal's structure, with its cell estimated from like compounds, by learned potentials and a fit to DFT's volumes"}, "values": {"refractive_index_at_long_wavelengths": 2.08, "electronic_permittivity": 4.31, "refractive_index_at_589_nm": 2.19, "refractive_index_at_589_nm_by_polarisation": {"across c": 2.21, "along c": 2.15}, "birefringence_at_long_wavelengths": 0.04, "birefringence_at_589_nm": 0.06, "abbe_number": 12, "onset_of_direct_absorption_at_1_per_μm_eV": 3.17, "onset_above_band_gap_eV": 0.05, "onset_of_direct_absorption_at_10_per_μm_eV": 3.7, "direct_absorption_at_589_nm_per_μm": 0, "efficiency_of_an_ideal_solar_cell_0.5_μm_thick_by_direct_absorption_percent": 2.8}, "ground_state": {"method": "r²SCAN+rVV10", "program": "dft", "energy_above_hull_meV_per_atom": 27, "magnetic_order": "none"}, "notes_on_the_results": {"notes": ["Every transition is moved up by 0.30 eV, which makes the least direct gap 3.13 eV, as in HSE06. That is also its band gap.", "The transition across r²SCAN+rVV10's least direct gap, at Γ, is allowed: its Kane energy 2|p|²/m is 4.99 eV, as a mean over polarisations (7.5 across c and 0.00 along c). That is summed over the 2 transitions within about 0.03 eV of the lowest.", "Some polarisation reaches 1 per μm at 3.15 eV, and at 3.41 eV all of them do, a spread of 0.26 eV. By axis, it is first reached at 3.15 eV across c and 3.41 eV along c.", "Up to 10 eV, the mean ε₂, smoothed by 0.1 eV, has peaks of 5.1 at 4.4 eV, 7.7 at 6.6 eV and 3.6 at 8.4 eV.", "Sunlight (AM1.5G) offers 1.3 mA/cm² above the band gap of 3.13 eV, of which a film 500 nm thick on a mirror, with no reflection at its front, absorbs 1.1. With only the radiative loss of a perfect absorber with that gap, a film's efficiency would be 2.8%.", "Spin–orbit coupling, which is left out, narrows the least direct gap by 0.68 eV, and may move the onsets by as much. The Abbe number would be lower, with the edge so near to blue light. A solar cell's efficiency could be far from this one."]}, "run_times": {"this_property": ["HSE06 single point with band energies (5 atoms, 75 k-points, bands at 6 k-points): 38 s on 16 vCPUs (Intel Xeon).", "r²SCAN+rVV10 single point with independent-particle optics, 2 runs (5 atoms, 108 k-points): 28 s (1 k-point for the optics, 25 empty bands) and 4.8 min (47 empty bands, k·p interpolation between the k-points) on 4 vCPUs (Intel Xeon).", "Together these used 31 vCPU-minutes."]}}